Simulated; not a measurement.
{"formula": "Ba2Sc2Bi2P", "space_group": "I4/mmm", "property": "Bader charges", "method": {"name": "r²SCAN+rVV10, with Bader's analysis of the density", "program": "our DFT code", "known_error": "In our tests on over 100 crystals, our DFT code's and VASP's mean charges of an element differed by 0.01 e in the median, and by about 0.3 e at most, in perchlorates, where our DFT code's match a calculation with all the electrons."}, "notes": ["A Bader charge is not an oxidation state: in a salt it's usually smaller, and in an alloy it also counts how the atoms share the space.", "Our own script averages the atoms' charges, and gives any maximum of the density on a bond between two like atoms of a non-metal or metalloid to those atoms.", "Electrons between the atoms, as in an electride, count as an atom's unless the density has a maximum there.", "The values leave out spin–orbit coupling."], "values": {"mean_charges_e": {"Ba": 1.2, "Sc": 1.56, "Bi": -1.76, "P": -2.0}, "mean_basin_volumes_Å3": {"Ba": 32.1, "Sc": 12.7, "Bi": 52.8, "P": 28.5}}, "structure": {"cell": {"a": 5.004, "c": 17.861}, "sites": [["Ba", "4e", 0, 0, 0.1727], ["Sc", "4c", 0, 0.5, 0], ["Bi", "4e", 0, 0, 0.3819], ["P", "2a", 0, 0, 0]], "relaxed_in": "r²SCAN+rVV10", "starting_structure": "a calculated one from the Alexandria database"}, "ground_state": {"method": "r²SCAN+rVV10", "program": "our DFT code", "energy_above_hull_meV_per_atom": 29, "magnetic_order": "none"}, "run_times": {"this_property": ["Our DFT code, r²SCAN+rVV10 single point with Bader charges (7 atoms, 392 k-points): 23 s on 4 vCPUs (AMD EPYC)."]}}